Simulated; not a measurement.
{"formula": "Ti4TaNb2", "space_group": "P-1", "property": "orbital make-up of the electronic states", "method": {"name": "r²SCAN, with Löwdin's projections of the states", "program": "our DFT code", "known_error": "In our tests on 61 crystals, our DFT code and VASP agreed within 0.05 eV on a centre and 1 point on a share nine times in ten, but another choice of orbitals often changes a share by 10 to 60% of itself, and typically moves a centre by 0.1 eV, or by 0.3 for an early metal's d and 0.7 for a metal's p."}, "notes": ["Our DFT code projects the states on free atoms' orbitals, made orthogonal by Löwdin's method, and our own script averages over energy, so counts and shares are approximate.", "A shell's centre is the mean energy of the middle 80% of its filled states, over all its element's atoms, and its marks are the means around their 10% and 90% points. Its count includes its share of the bonds, so a formally empty shell has one too.", "Energies are from the Fermi level, and states are counted down to −17 eV. A shell may have gaps between its marks, so its centre is a mean and needn't be a level. Weight in a distant band can pull a mark far out, and the centre too.", "Densities of states are of both spins, and are converged to about 5%, except beside narrow peaks and in dips. Those at the Fermi level are averaged over about 0.1 eV, so beside a steep edge they take in its tail.", "The rest of the states lies in shells that aren't named, such as most elements' outer s, or in no orbital, as between the atoms. Most metals' empty p shells aren't projected on, so their neighbours' counts and shares take in part of that weight.", "These states are calculated without spin–orbit coupling, which would split Ta 5d."], "values": {"filled_shells": {"Ti 3d": {"electrons_per_atom": 2.9, "centre_eV": -1.19, "lower_mark_eV": -2.8, "upper_mark_eV": -0.2}, "Ta 5d": {"electrons_per_atom": 4.1, "centre_eV": -1.7, "lower_mark_eV": -3.2, "upper_mark_eV": -0.4}, "Nb 4d": {"electrons_per_atom": 4.5, "centre_eV": -1.63, "lower_mark_eV": -3.1, "upper_mark_eV": -0.4}}, "states_at_the_fermi_level_per_eV_per_atom": 1.42, "mean_states_per_eV_per_atom_in_ranges_from_the_fermi_level": {"−1.5 to 0 eV": 1.48, "−0.3 to 0 eV": 1.45, "0 to 0.3 eV": 1.38, "0 to 1.5 eV": 1.02}, "shares_at_the_fermi_level_percent": {"Ti 3d": 57, "Nb 4d": 19, "Ta 5d": 9, "the rest": 15}, "states_at_the_fermi_level_per_eV_per_atom_of_its_element": {"Ti 3d": 1.42, "Ta 5d": 0.86, "Nb 4d": 0.97}}, "structure": {"cell": {"a": 2.864, "b": 7.068, "c": 7.088, "alpha": 118.54, "beta": 94.49, "gamma": 98.36}, "sites": [["Ti", "2i", 0.3346, 0.7119, 0.1488], ["Ti", "2i", 0.3388, 0.5801, 0.7117], ["Ta", "1a", 0, 0, 0], ["Nb", "2i", 0.1069, 0.8587, 0.5676]], "relaxed_in": "r²SCAN", "starting_structure": "a calculated one from the Alexandria database"}, "ground_state": {"method": "r²SCAN", "program": "our DFT code", "energy_above_hull_meV_per_atom": 57, "magnetic_order": "none"}, "notes_on_the_results": {"notes": ["Within 1.5 eV of the Fermi level the density of states, per eV and atom and averaged over about 0.1 eV, is highest (1.71) at −1.10 eV. It stays above half of that from −1.48 to +0.97 eV. Within 1.5 eV of the Fermi level it is lowest (0.52) at +1.20 eV."]}, "run_times": {"this_property": ["Our DFT code, r²SCAN single point with density of states (7 atoms, 468 k-points, 2,783-point k-mesh for the density of states): 39 s on 16 vCPUs (AMD EPYC)."]}}